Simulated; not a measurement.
{"step": "the O vacancy + H₂ → 2 H on its cations", "site": "a vacancy of O", "place": "5.0 Å into the amorphous Al₂O₃ from interface 1, β-Ga₂O₃(-201) under amorphous Al₂O₃", "stack": "amorphous Al₂O₃ on β-Ga₂O₃(-201)", "series": ["the reactions of one O vacancy (at O270, a vacancy of O) in a stack of amorphous Al₂O₃ on β-Ga₂O₃(-201), by the reagent", "the step the O vacancy + H₂ → 2 H on its cations, at the O vacancy of amorphous Al₂O₃ in a stack of amorphous Al₂O₃ on β-Ga₂O₃(-201), by its depth at interface 1, β-Ga₂O₃(-201) under amorphous Al₂O₃"], "model": "The clean cell has 270 atoms and is 10.6 × 10.6 Å in the plane. It repeats 14 Å of β-Ga₂O₃ and 11 Å of amorphous Al₂O₃, with no vacuum. The periodic stack has 14 Å of β-Ga₂O₃(-201), at its own lattice, and 11 Å of amorphous Al₂O₃, with two abrupt interfaces and no hydrogen. The glass was melted and quenched between the crystal's faces, with springs to keep the crystal whole, on the learned potential NEP89, and then annealed on the learned potential PET-MAD, while a restraint kept the layers from polarising along the normal. This one was chosen from 8 that r²SCAN relaxed, by their energies, gaps, built-in fields and odd coordinations. r²SCAN aged it by keeping whichever of 350 local disturbances lowered it, and relaxed its atoms and its period. It keeps a mean in-plane tension of 4 GPa, the interfaces' own included. It is one model of many possible local structures. The Al₂O₃ has partly ordered, following the crystal, with its O in five planes, so it is no true glass, though its band edges are taken as the glass's.", "method": "Plane-wave PAW DFT in our DFT code, with waves that fade out about a cutoff of 510 eV and end at 561, the one k-point (¼, ¼, ¼) and 0.01 eV of Gaussian smearing. A model of springs sketched routes for this step, with its possible partners and the sides from which they meet. PET-MAD and another learned potential followed those, and proposed 4 routes. The meta-GGA r²SCAN took a single point at each one's top, and relaxed the ends of the lowest 2, with all atoms free in a fixed lattice. It ran a climbing-image nudged elastic band of five inner images on 2 of them, and the one with about the lowest top is given, with a preference for the named bonds and for low ends. That path dipped under an end, so it was run again from the dip. The values in the screened hybrid HSE06, the double range-separated hybrid HISS, r²SCAN+rVV10 and the GGA RPBE are single points on r²SCAN's structures. The periodic images of each stage's fitted dipole are removed by this study's own model of layered dielectrics. Every functional's start, top and end were solved with a search for lower electronic states. This is one step at one site of one model, and another mechanism can be lower. The energies have no vibrations, tunnelling or temperature.", "known_errors": "Against 10 measured activation energies of H₂'s reaction with dangling bonds and of the H's loss, with zero-point terms, HSE06 was 0.35 eV off on average (16% of their size). That missed our marks, but beat predicting no change between like cases. The others' mean misses were: HISS 0.36 eV (17%), r²SCAN 0.39 eV (18%). At the Si and Ge of a channel, its barriers counted from H₂ in the gas were on average 0.33 eV too low (21%), and its energies to free an H atom 0.48 eV too high (18%). Some of the measured barriers count from H₂ dissolved in the oxide, which could move that first error by 0.1 eV (6%) either way. Those are all in Si, SiGe, SiC or SiO₂, and no other material's, passivant's or step's energy was checked. In 162 cases drawn at random, a wider search from another seed found a top over 0.1 eV lower in r²SCAN for 11, by up to 1.05 eV (65% of its barrier). In 124 cases, VASP's r²SCAN barrier on the same structures differed by 0.01 eV on average (0.9%). A site alone was relaxed once from the clean stack's structure, with no search for lower forms. ", "notes": ["In r²SCAN the path passes a well of at least 0.25 eV, so it is more than one step, and only one of its tops was climbed.", "The hybrids' values are single points on r²SCAN's path.", "In HSE06, HISS, r²SCAN, r²SCAN+rVV10 and RPBE the start has two electrons in the stack's own bands, or on atoms further from the site. Its energy then may depend on this thin cell, so no barrier or reaction energy uses it.", "In HSE06, HISS, r²SCAN, r²SCAN+rVV10 and RPBE the top has an electron in the stack's own bands, or on atoms further from the site. Its energy then may depend on this thin cell, so no barrier or reaction energy uses it."], "conventions": "The reaction energy is the end's less the start's. Each is this route's own local minimum, with the reactants or the products side by side, and their lowest form can lie well under it. Atoms keep their numbers in the clean stack, but for added ones and the site's own H, which follow those, and z runs across the layers. Each near atom is given in one periodic image, so a bond may cross the cell's edge. An IAO charge is an atom's charge in our DFT code's intrinsic atomic orbitals.", "bonds_in_r²SCAN": {"broken": ["Al163–O250", "Al166–O263", "H271–H272"], "formed": ["Al162–H272", "Al163–H271", "Al166–H271", "Al166–H272", "Al191–O250", "Al196–O263"]}, "eV over the neutral site alone and H₂ in the gas": {"end": {"HSE06": -0.22, "HISS": -0.39, "r²SCAN": -0.34, "r²SCAN+rVV10": -0.41, "RPBE": 0.19}}, "paths": {"r²SCAN": {"note": "These energies are of the electronic state that the band followed. With the atoms unmoved, the search for lower states lowered the top by 0.32 eV. Only the start, top and end were searched.", "distance_along_it_angstrom": [0.0, 0.96, 2.09, 3.52, 5.35, 6.91, 8.72], "uncorrected_energy_eV": [0.0], "lengths_angstrom": {"Al162–H271": [2.54, 2.83, 2.82, 2.89, 1.95, 2.81, 3.05], "Al162–H272": [2.64, 2.83, 3.05, 3.09, 1.9, 1.57, 1.85], "Al163–O250": [1.92, 1.96, 2.68, 3.01, 3.0, 2.99, 3.21], "Al163–H271": [2.88, 2.69, 2.79, 2.97, 2.24, 1.64, 1.57], "Al166–O263": [1.8, 1.8, 1.87, 3.37, 3.33, 3.04, 3.48], "Al166–H271": [3.48, 2.9, 2.93, 2.5, 2.49, 1.61, 1.67], "Al166–H272": [2.79, 3.24, 3.47, 3.18, 3.27, 3.22, 1.76], "Al191–O250": [2.96, 2.84, 1.99, 1.9, 1.89, 1.95, 1.95], "Al196–O263": [3.14, 3.13, 3.08, 1.95, 1.95, 2.03, 1.97], "H271–H272": [0.75, 0.75, 0.76, 0.75, 0.8, 1.82, 1.97]}}}, "hydrogen's_vibrations_in_r²SCAN": {"moving_atoms_with_all_others_held": ["H271", "H272"], "harmonic_modes_per_cm": {"start": [290, 345, 451, 500, 662, 4240], "top": [319, 360, 503, 577, 635, 4067], "end": [746, 897, 1064, 1163, 1523, 2210]}, "note": "The top's unstable mode needs atoms that are held here, so it isn't among these, and the top's zero-point term keeps a mode too many.", "zero_point_energy_to_add_eV": {"barrier": {"H": -0.002, "D": -0.001}, "reverse_barrier": {"H": -0.071, "D": -0.05}, "reaction_energy": {"H": 0.069, "D": 0.049}}}, "electrons_in_HSE06": {"gap of β-Ga₂O₃, eV": 4.19, "start": {"iao_charges": {"H271": 0.06, "H272": 0.0, "Al166": 1.31, "Al163": 1.33, "Al162": 1.36}}, "top": {"iao_charges": {"H271": -0.02, "H272": 0.04, "Al166": 1.25, "Al163": 1.01, "Al162": 1.35}, "hirshfeld_spins": {"Al163": 0.36, "Al166": 0.11, "O250": 0.07, "O202": 0.06}}, "end": {"iao_charges": {"H271": -0.27, "H272": -0.27, "Al166": 1.16, "Al163": 1.22, "Al162": 1.27}, "localised orbitals over the valence edge of β-Ga₂O₃": [{"eV": 1.34, "spin": "both", "filling": 1.0, "largest_shares": {"H272": 0.35, "H271": 0.2, "O202": 0.08, "O230": 0.06}}]}}, "ends_in_r²SCAN": {"start": [{"atom": "H271", "bonds_angstrom": {"H272": 0.751}}, {"atom": "H272", "bonds_angstrom": {"H271": 0.751}}, {"atom": "Al166", "bonds_angstrom": {"O205": 1.733, "O250": 1.741, "O263": 1.802, "O202": 1.804}, "bond_angles_degrees": [97.2, 107.4, 107.7, 108.4, 113.4, 121.6]}, {"atom": "Al163", "bonds_angstrom": {"O246": 1.783, "O231": 1.818, "O260": 1.861, "O250": 1.924}, "bond_angles_degrees": [92.7, 92.8, 94.4, 106.9, 129.9, 146.6]}, {"atom": "Al162", "bonds_angstrom": {"O211": 1.801, "O230": 1.818, "O231": 1.851, "O262": 1.889}, "bond_angles_degrees": [85.2, 92.7, 99.5, 107.8, 133.6, 147.5]}], "end": [{"atom": "H271", "bonds_angstrom": {"Al163": 1.57, "Al166": 1.673}, "bond_angles_degrees": [125.9]}, {"atom": "H272", "bonds_angstrom": {"Al166": 1.761, "Al162": 1.851}, "bond_angles_degrees": [142.1]}, {"atom": "Al166", "bonds_angstrom": {"H271": 1.673, "H272": 1.761, "O250": 1.771, "O205": 1.804, "O202": 1.892}}, {"atom": "Al163", "bonds_angstrom": {"H271": 1.57, "O246": 1.751, "O231": 1.759, "O260": 1.765}, "bond_angles_degrees": [85.8, 99.9, 108.1, 110.5, 112.3, 129.8]}, {"atom": "Al162", "bonds_angstrom": {"O211": 1.819, "O230": 1.838, "H272": 1.851, "O262": 1.907, "O231": 1.923}}]}, "near_atoms_in_r²SCAN_angstrom": {"start": {"H272": [0.27, 0.56, -0.81], "H271": [-0.38, 0.72, -0.48], "O230": [-1.78, -1.11, -1.47], "O248": [0.87, -2.3, -0.65], "O259": [-2.4, 0.66, 0.41], "O258": [1.07, 2.18, 1.28], "O205": [2.94, -0.15, -0.65], "Al162": [-1.59, 0.24, -2.67], "Al175": [-0.47, -2.53, -1.74], "Al164": [-3.08, -0.98, -0.23], "Al166": [2.81, 1.16, -1.78], "Al163": [0.43, 2.76, -2.35], "O211": [-0.35, -0.82, -3.44], "Al170": [-0.15, 3.44, 0.82], "O231": [-1.1, 2.0, -2.97], "O260": [-0.45, 3.58, -0.93], "O202": [2.55, 2.76, -0.99], "Al195": [2.73, 2.78, 0.79], "O250": [1.5, 1.27, -2.92], "Al177": [4.36, -0.01, 0.4], "Al181": [1.3, -0.27, -4.19], "O262": [-3.41, 0.59, -3.02], "O246": [1.27, 4.24, -2.87], "O263": [4.35, 1.27, -2.71], "Al190": [-1.46, 5.06, -1.42], "Al183": [2.8, 4.52, -1.83], "Al165": [-1.67, 3.12, -4.4], "Al191": [3.92, 2.37, -4.21], "O201": [-2.33, 1.54, -5.27], "O232": [-1.42, 4.88, -3.21], "Al196": [-3.89, 0.84, -4.76], "O221": [-0.09, 3.61, -5.08], "Al193": [0.33, 5.29, -4.11]}, "top, those over 0.1 Å from the start": {"H272": [0.0, 0.0, 0.0], "H271": [0.21, 0.59, -0.42], "Al162": [-1.51, 0.29, -2.64], "Al163": [0.28, 2.8, -2.13], "O260": [-0.62, 3.71, -0.84], "O202": [2.68, 2.8, -0.96], "O250": [2.07, 1.27, -3.42], "Al181": [1.4, -0.27, -4.31], "O246": [1.18, 4.22, -2.81], "O263": [4.42, 1.27, -2.59], "Al190": [-1.52, 5.17, -1.43], "Al191": [3.67, 2.22, -4.11]}, "end, those over 0.1 Å from the start": {"H272": [0.34, 0.32, -1.57], "H271": [0.67, 2.22, -1.18], "O230": [-1.65, -1.17, -1.39], "O205": [2.8, -0.1, -0.62], "Al162": [-1.27, 0.26, -2.48], "Al166": [1.89, 1.14, -1.56], "Al163": [-0.02, 3.21, -2.19], "O211": [-0.28, -0.86, -3.51], "O231": [-1.08, 2.09, -3.04], "O260": [-0.83, 3.88, -0.77], "O202": [2.79, 2.7, -0.96], "O250": [2.19, 1.17, -3.3], "Al177": [4.3, 0.06, 0.31], "Al181": [1.44, -0.3, -4.27], "O262": [-3.12, 0.51, -2.86], "O263": [5.0, 1.09, -3.11], "Al190": [-1.64, 5.32, -1.4], "Al183": [2.8, 4.38, -1.79], "Al165": [-1.7, 2.99, -4.52], "Al191": [3.73, 2.11, -4.06], "O201": [-2.48, 1.47, -5.26], "Al196": [-4.14, 0.86, -4.43]}}, "other_routes_in_r²SCAN": ["Its top lies 0.07 eV over the given one's."], "run_times": ["r²SCAN relaxation in our DFT code (270 atoms): 60 s on 16 vCPUs (AMD EPYC).", "r²SCAN single point with a search for lower states in our DFT code (270 atoms): 108 s on 16 vCPUs (AMD EPYC).", "sketches of the reaction's routes from a model of springs: 5 s on 2 vCPUs (Intel Xeon).", "searches for saddles and their ends with a learned potential, and not DFT (271 atoms): 43 s on one shared H100.", "r²SCAN single point in our DFT code, 4 runs (271 atoms): 49 to 140 s each on 16 vCPUs (AMD EPYC, Intel Xeon).", "r²SCAN relaxation of a reaction's end in our DFT code, 8 runs (271 atoms): 72 to 280 s each on 16 vCPUs (AMD EPYC 9755, Intel Xeon, Intel Xeon Platinum 8488C).", "search of the reaction's routes with the learned potential PET-MAD (271 atoms): 1,058 s on 16 vCPUs (AMD EPYC).", "r²SCAN elastic band in our DFT code, 3 runs (271 atoms): 2,370 to 5,242 s each on 16 vCPUs (AMD EPYC 9755, Intel Xeon).", "r²SCAN single point with a search for lower states in our DFT code, 4 runs (269 to 271 atoms): 11 to 29 s each on one H100.", "r²SCAN relaxation of a reaction's end in our DFT code (269 atoms): 10 s on one H100.", "HSE06 single point with a search for lower states in our DFT code, 5 runs (269 to 271 atoms): 35 to 49 s each on one H100.", "HISS single point with a search for lower states in our DFT code, 5 runs (269 to 271 atoms): 49 to 80 s each on one H100.", "RPBE single point with a search for lower states in our DFT code, 4 runs (269 to 271 atoms): 11 to 14 s each on one H100.", "RPBE single point with a search for lower states in our DFT code (270 atoms): 82 s on 16 vCPUs (AMD EPYC).", "r²SCAN+rVV10 single point with a search for lower states in our DFT code, 4 runs (269 to 271 atoms): 11 to 21 s each on one H100.", "r²SCAN+rVV10 single point with a search for lower states in our DFT code (270 atoms): 162 s on 16 vCPUs (Intel Xeon).", "r²SCAN displacements of hydrogen in our DFT code, 3 runs (271 atoms): 428 to 453 s each on 16 vCPUs (AMD EPYC, Intel Xeon)."]}